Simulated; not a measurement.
{"formula": "SrMg2WN4", "space_group": "Pmn2_1", "property": "Seebeck coefficient against doping and temperature", "of": {"carriers": "electrons"}, "method": {"name": "Boltzmann equation at a constant relaxation time, on HSE06's bands with spin–orbit coupling, as our own script fitted them to its levels and r²SCAN's", "program": "The DFT code and BoltzTraP2 26.3.1", "known_error": "In our only tests with gaps over 1 eV in r²SCAN, on three oxides and TiCoSb, whose gaps reach 2.2 eV, it fell short of all 14 measured coefficients, typically by a third."}, "notes": ["BoltzTraP2 interpolated the bands from 197 k-points that symmetry leaves distinct, and misses further points near the edges by about 3 meV.", "Each mass is that of one parabolic band with as many electrons and the same conductivity or Seebeck coefficient.", "The values without an axis are for grains of all orientations side by side.", "While one sign of carrier conducts, the coefficient depends on how the relaxation time changes with energy, and not on its length. The second set of values has scattering in proportion to the density of states, which in doped crystals missed measurements by more, nearly always falling short, and sometimes had the wrong sign.", "The highest power factor is sought among the dopings of 10¹⁷ to 10²¹ per cm³ that give the coefficient the carriers' own sign, and leave the Fermi level within 0.5 eV of the gap.", "Doping only moves the Fermi level in the static crystal's bands, which is crude at 10²¹ per cm³. Phonon drag and polarons are left out, and whether the crystal can be so doped or so heated isn't calculated.", "The remaining notes are on the crystal's structure and ground state.", "The gap in r²SCAN is typically 20 to 30% too narrow, by our tests."], "structure": {"cell": {"a": 7.481, "b": 5.738, "c": 5.477}, "sites": [["Sr", "2a", 0, 0.1852, 0], ["Mg", "4b", 0.2472, 0.3285, 0.4843], ["W", "2a", 0, 0.804, 0.477], ["N", "2a", 0, 0.1317, 0.5234], ["N", "2a", 0, 0.7573, 0.139], ["N", "4b", 0.2014, 0.6643, 0.6108]], "relaxed_in": "r²SCAN", "starting_structure": "a calculated one from the Alexandria database"}, "values": {"net_doping_per_cm3": [1e+18, 1e+19, 1e+20, 1e+21], "seebeck_coefficient_microvolt_per_K": {"300 K": [-483, -287, -113, -22], "600 K": [-569, -372, -183, -46], "900 K": [-619, -421, -228, -74]}, "seebeck_coefficient_with_scattering_by_density_of_states_microvolt_per_K": {"300 K": [-439, -246, -86, -3], "600 K": [-527, -330, -146, -5], "900 K": [-574, -376, -185, -17]}, "seebeck_coefficient_by_axis_microvolt_per_K": {"a": {"300 K": [-481, -286, -111, -22], "600 K": [-566, -369, -180, -48], "900 K": [-617, -419, -226, -77]}, "b": {"300 K": [-488, -292, -118, -23], "600 K": [-578, -380, -191, -44], "900 K": [-627, -430, -236, -66]}, "c": {"300 K": [-481, -285, -111, -21], "600 K": [-565, -367, -178, -47], "900 K": [-615, -417, -224, -78]}}, "conductivity_over_relaxation_time_1e18_per_ohm_m_s": {"300 K": [0.032, 0.32, 3.2, 30], "600 K": [0.032, 0.32, 3.2, 28], "900 K": [0.032, 0.32, 3.1, 25]}, "conductivity_over_relaxation_time_by_axis_1e18_per_ohm_m_s": {"a": {"300 K": [0.038, 0.38, 3.8, 34], "600 K": [0.038, 0.38, 3.8, 32], "900 K": [0.037, 0.37, 3.6, 29]}, "b": {"300 K": [0.025, 0.25, 2.6, 30], "600 K": [0.027, 0.27, 2.8, 28], "900 K": [0.027, 0.27, 2.8, 24]}, "c": {"300 K": [0.032, 0.32, 3.2, 27], "600 K": [0.032, 0.32, 3.2, 26], "900 K": [0.031, 0.31, 3.0, 23]}}, "fermi_level_above_the_conduction_band_bottom_eV": {"300 K": [-0.08, -0.02, 0.08, 0.4], "600 K": [-0.21, -0.09, 0.05, 0.38], "900 K": [-0.37, -0.19, 0.01, 0.35]}, "conductivity_mass_in_electron_masses": {"300 K": [0.89, 0.89, 0.87, 0.93], "600 K": [0.88, 0.88, 0.87, 0.99], "900 K": [0.89, 0.89, 0.9, 1.1]}, "seebeck_mass_in_electron_masses": {"300 K": [0.92, 0.92, 0.9, 0.74], "600 K": [0.9, 0.9, 0.89, 0.78], "900 K": [0.88, 0.88, 0.88, 0.85]}, "highest_power_factor_over_relaxation_time_1e10_W_per_m_K2_s": {"300 K": 4.2, "600 K": 11, "900 K": 19}, "doping_at_that_power_factor_per_cm3": {"300 K": 8e+19, "600 K": 2e+20, "900 K": 3e+20}, "seebeck_coefficient_at_that_power_factor_microvolt_per_K": {"300 K": -130, "600 K": -136, "900 K": -149}, "gap_of_these_bands_eV": 3.89}, "ground_state": {"method": "r²SCAN", "program": "dft", "energy_above_hull_meV_per_atom": 23, "magnetic_order": "none"}, "notes_on_the_results": {"notes": ["The bands are r²SCAN's, corrected by a fit to HSE06's own levels at 38 k-points. Near the edges the fit misses a point that is left out of it by about 3 meV, on average.", "The bands have a gap of 3.89 eV, against a gap of 3.27 eV in r²SCAN with spin–orbit coupling.", "Within 0.3 eV of their bottom, the conduction bands have minima at Γ (one valley)."]}, "run_times": {"this_property": ["r²SCAN+SOC single point with band energies, 7 runs (16 atoms, 36 k-points): from 8 s (bands at 8 k-points) to 32 s (bands at 72 k-points) on 16 vCPUs, summing to 2.3 min.", "Gaussian-process model of a hybrid's correction to the bands, 3 runs: 1 to 2 s each on 4 vCPUs (AMD EPYC), summing to 5 s.", "HSE06+SOC single point with band energies, 3 runs (16 atoms, 3×3×3 k-mesh, light settings): from 77 s (bands at 9 k-points) to 3.0 min (bands at 12 k-points) on 16 vCPUs, summing to 6.8 min.", "BoltzTraP2, band interpolation and Boltzmann transport (16 atoms, 28 bands, 197 irreducible k-points): 8 s on 4 vCPUs (AMD EPYC).", "BoltzTraP2, band interpolation and search for valleys (16 atoms, 28 bands, 197 irreducible k-points): 2 s on 4 vCPUs (AMD EPYC).", "Together these used 2.4 vCPU-hours."]}}